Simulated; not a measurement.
{"formula": "SrGeOsO6", "space_group": "C2", "property": "magnetic ground state among collinear orders", "method": {"name": "r²SCAN", "program": "dft", "known_error": "On insulators without a U in our tests, it told rightly whether a magnet has a net moment or is an antiferromagnet in 124 of 135, missed measured ordered moments by 0.4 μB on average, and gave an order to 9 of 22 that really have none. Its competing phases and elements may have used any of our builds. Put on one zero, their energies agreed within 0.13 meV per atom in nine of ten, but about one magnetic run in fifty ended in another state."}, "notes": ["The moments are spins alone, and a site's is that within a sphere whose radius is about 0.4 of its atom's shortest bond. That holds only a third to three quarters of a 4d or 5d ion's spin.", "A label such as O1 counts that element's sites, in the structure's order.", "The values with spin–orbit coupling rest on a further run, with no atom moved and the spins started along c. All the others leave it out.", "The magnetic orders were compared without spin–orbit coupling, which is strong on Os, and can change which is lowest."], "caution": "Some of these results are doubtful; see the notes after them.", "structure": {"cell": {"a": 11.777, "b": 8.906, "c": 5.056, "beta": 114.47}, "sites": [["Sr", "2a", 0, 0, 0], ["Sr", "2b", 0, 0.4993, 0.5], ["Ge", "4c", 0.2415, 0.3366, 0.2269], ["Os", "4c", 0.2499, 0.6661, 0.2647], ["O", "4c", 0.1494, 0.1928, 0.9563], ["O", "4c", 0.1504, 0.3144, 0.4518], ["O", "4c", 0.1496, 0.5019, 0.0264], ["O", "4c", 0.1496, 0.7015, 0.4598], ["O", "4c", 0.1519, 0.0027, 0.5451], ["O", "4c", 0.1543, 0.8115, 0.9667]], "relaxed_in": "r²SCAN", "starting_structure": "a calculated one, made by putting other elements into a structure from the Materials Project or the Crystallography Open Database and relaxing it with the learned potential PET-OMat"}, "values": {"magnetic_order": "antiferromagnetic", "kind_of_order_is_decided_in_this_method": true, "net_moment_μB_per_formula_unit": 0.0, "site_moments_μB": {"Os": [0.78, -0.78], "O1": [0.08, -0.08], "O6": [0.09, -0.09], "O2": [0.1, -0.1], "O3": [0.11, -0.11]}, "with_spin_orbit": {"sizes_of_spin_moments_μB": {"Os": 0.75}}, "without_it_on_the_same_k_points": {"sizes_of_spin_moments_μB": {"Os": 0.78}}, "list_of_orders_from_another_structure_or_filling": [{"order": "spins opposed in 2/3 of the Os–Os pairs at 5.09 Å and all at 5.38 Å", "energy_meV_per_magnetic_atom": -6.4}, {"order": "the ground state's order (spins opposed in 2/3 of the Os–Os pairs at 5.09 Å and half at 5.38 Å)", "energy_meV_per_magnetic_atom": -3.1}, {"order": "parallel spins", "energy_meV_per_magnetic_atom": 0}, {"order": "spins opposed in 2/3 of the Os–Os pairs at 5.09 Å and none at 5.38 Å", "energy_meV_per_magnetic_atom": 0.6}]}, "ground_state": {"method": "r²SCAN", "program": "dft", "energy_above_hull_meV_per_atom": 14}, "notes_on_the_results": {"notes": ["By their coarse meshes of k-points, the list's energies can be several meV off.", "The runs in the list of orders had another structure, spin state or filling of the orbitals than the ground state, so their energies don't measure the coupling of its spins.", "The crystal's relaxation began in space group P312 with 9 atoms in the primitive cell, and didn't keep that symmetry.", "Spins are opposed in all of the Os–Os pairs at 5.05 Å and in none at 5.20 Å.", "This is the lowest state found from eight collinear starts. The list's distances and energies, per Os, are from rougher runs with fewer k-points, on the structure to which parallel spins first relaxed. With the two compared states relaxed and with the full k-points, this state lies 31 meV per Os below parallel spins. The order that is lowest in the list ends 13.0 meV per Os above this one. The list leaves out further states, from +3.1 up.", "This order ends lower than in the list, after a relaxation that strains the crystal by up to 1.3% and shifts atoms by up to 0.12 Å.", "Parallel spins gain 77 meV per Os on leaving the crystal's symmetry, under which the electrons share a degenerate level's orbitals equally. That comes from filling some of those orbitals rather than others, together with the distortion, and mostly from the filling if the atoms hardly move. The comparison of the orders allows for it.", "Without a U, the gap in r²SCAN of a compound with moments on an open d shell can be several times too narrow."]}}